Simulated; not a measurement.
{"formula": "KNaVO3", "space_group": "C2/c", "property": "effective masses", "method": {"name": "r²SCAN+U without spin–orbit coupling or phonons, as the bare bands' conductivity masses, averaged over each edge's carriers at 300 K", "program": "The DFT code and BoltzTraP2 26.3.1"}, "notes": ["A carrier's mass is the harmonic mean over directions.", "The distance to the next band is the least at one k-point, among the states within 0.1 eV of the edge.", "A density-of-states mass is that of one band with both spins which would hold as many carriers.", "The moments are held in their order, which a real crystal may have lost at 300 K. Another order, even of nearly the same energy, can halve or double a heavy mass.", "Values are capped at 50 mₑ. A heavier mass is only rough, and the interpolation's noise can make it far too light.", "These masses can depend strongly on the U, and with the same U two codes differed by a quarter in one of our tests. Real carriers in such a crystal may hop as small polarons, which are left out.", "Coordinates of k are in the reciprocal axes of the conventional cell.", "The remaining notes are on the crystal's structure and ground state.", "r²SCAN+U can choose the wrong magnetic order, or give one to a crystal that really has none.", "A U can give moments to a compound with one d electron that really has none, as it does the metal SrVO₃, and VO₂, whose ions really pair."], "caution": "Some of these results are doubtful; see the notes after them.", "structure": {"cell": {"a": 5.727, "b": 10.829, "c": 5.412, "beta": 99.27}, "sites": [["K", "4e", 0, 0.239, 0.25], ["Na", "4e", 0, 0.9265, 0.25], ["V", "4e", 0, 0.556, 0.25], ["O", "4e", 0, 0.7136, 0.25], ["O", "8f", 0.2096, 0.4692, 0.4908]], "relaxed_in": "r²SCAN+U (U = 1 eV on V)", "starting_structure": "a calculated one from the Alexandria database"}, "values": {"electron_mass_mₑ": 6.8, "electron_masses_by_direction_mₑ": {"at 16° from c": 3.7, "along b": 8.1, "at 16° from the normal to the bc plane": 22}, "electron_density_of_states_mass_mₑ": 6.4, "effective_density_of_conduction_states_at_300_K_per_cm3": 4.1e+20, "conduction_bottom_at": "near k = (0.65, 0, −0.21)", "distance_to_the_next_conduction_band_of_its_spin_eV": 0.15, "distance_to_the_conduction_bottom_of_the_other_spin_eV": 0.67, "hole_mass_mₑ": 6.6, "hole_masses_by_direction_mₑ": {"at 7° from [10−1]": 3.3, "at 4° from [101]": 6.5, "along b": "over 50"}, "hole_density_of_states_mass_mₑ": 8.7, "effective_density_of_valence_states_at_300_K_per_cm3": 6.5e+20, "valence_top_at": "near k = (0.42, 0, 0.39)", "distance_to_the_next_valence_band_of_its_spin_eV": 0.0, "distance_to_the_valence_top_of_the_other_spin_eV": 1.83}, "ground_state": {"method": "r²SCAN+U", "program": "dft", "energy_above_hull_meV_per_atom": 20, "magnetic_order": "ferromagnetic", "kind_of_order_is_decided_in_this_method": false}, "notes_on_the_results": {"notes": ["Holes, whose edge lies at a point near k = (0.42, 0, 0.39): 3.31 mₑ at 7° from [10−1], 6.55 at 4° from [101] and 480 along b, with a harmonic mean of 6.56. Their density-of-states mass, that of one band with both spins which would hold as many carriers as all their valleys do, is 8.74 mₑ. At the edge's own wavevector, the next band of its spin lies 0.08 eV lower. Among the states within 0.1 eV of the edge, that vertical distance falls to zero. The other spin's edge lies about 1.83 eV lower.", "The gap of these bands, 1.65 eV, is well under HSE06's, 3.23, but HSE06 can overstate the gaps of such compounds, so either may be the nearer.", "The remaining notes are on the crystal's structure and ground state.", "The magnetic order is undecided, since the lowest states are too close to rank with confidence.", "The gap depends on the order: in r²SCAN+U and on the same k-points, another state, with opposed spins and no net moment, has a gap that is 0.10 eV wider."], "on_the_method": {"known_error": "We have no test on magnets or on bands as narrow as its electrons' and holes', whose masses depend strongly on the functional and the U, and whose real carriers often hop as small polarons."}}, "run_times": {"this_property": ["r²SCAN+U single point with band energies, 6 runs (12 atoms, 256 k-points, spin-polarised): from 15 s (bands at 1 k-point) to 40 s (bands at 320 k-points) on 16 vCPUs, summing to 2.8 min.", "BoltzTraP2, band interpolation and Boltzmann transport (12 atoms, 4 bands, 581 irreducible k-points): 8 s on 4 vCPUs (Intel Xeon).", "Together these used 45 vCPU-minutes."]}}